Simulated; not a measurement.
{"formula": "LiZn(SO4)F", "space_group": "Pnma", "property": "orbital make-up of the electronic states", "method": {"name": "r²SCAN, with Löwdin's projections of the states", "program": "our DFT code", "known_error": "In our tests on 61 crystals, our DFT code and VASP agreed within 0.05 eV on a centre and 1 point on a share nine times in ten, but another choice of orbitals often changes a share by 10 to 60% of itself, and typically moves a centre by 0.1 eV, or by 0.3 for an early metal's d and 0.7 for a metal's p."}, "notes": ["Our DFT code projects the states on free atoms' orbitals, made orthogonal by Löwdin's method, and our own script averages over energy, so counts and shares are approximate.", "A shell's centre is the mean energy of the middle 80% of its filled states, over all its element's atoms, and its marks are the means around their 10% and 90% points. Its count includes its share of the bonds, so a formally empty shell has one too.", "What a shell has below the lowest energy that is counted, as in the 2s bands of N, O and F, is left out, so its count can be short.", "In our tests against measurement (in arXiv:1505.05245 and arXiv:2007.11150), r²SCAN put the d states of Zn and Cd 1.6 to 3.2 eV too high.", "Energies are from the valence-band top, and states are counted down to −12 eV, or −17 for Zn 3d. A shell may have gaps between its marks, so its centre is a mean and needn't be a level. Weight in a distant band can pull a mark far out, and the centre too.", "The shares of the highest filled and the lowest empty state are means over any states that are degenerate with them. Those within 0.3 eV can differ, since a flatter band nearby can outweigh that state.", "The remaining notes are on the crystal's structure and ground state.", "The gap in r²SCAN is typically 20 to 30% too narrow, by our tests."], "caution": "Some of these results are doubtful; see the notes after them.", "structure": {"cell": {"a": 7.374, "b": 6.298, "c": 7.459}, "sites": [["Li", "4a", 0, 0, 0], ["Zn", "4c", 0.1378, 0.25, 0.2926], ["S", "4c", 0.3663, 0.25, 0.8556], ["O", "4c", 0.0326, 0.25, 0.5367], ["O", "4c", 0.2029, 0.25, 0.9696], ["O", "8d", 0.1348, 0.5618, 0.2355], ["F", "4c", 0.3984, 0.25, 0.3612]], "relaxed_in": "r²SCAN", "starting_structure": "a calculated one from the Materials Project"}, "values": {"filled_shells": {"Zn 3d": {"electrons_per_atom": 10.0, "centre_eV": -3.83, "lower_mark_eV": -5.3, "upper_mark_eV": -1.9}, "S 3p": {"electrons_per_atom": 1.2, "centre_eV": -6.35, "lower_mark_eV": -7.3, "upper_mark_eV": -3.3}, "O 2p": {"electrons_per_atom": 5.0, "centre_eV": -3.1, "lower_mark_eV": -7.4, "upper_mark_eV": -0.5}, "F 2p": {"electrons_per_atom": 5.8, "centre_eV": -3.21, "lower_mark_eV": -5.1, "upper_mark_eV": -1.7}}, "shares_within_0.3_eV_of_the_valence_band_top_percent": {"O 2p": 85, "Zn 3d": 10, "F 2p": 3, "the rest": 1}, "shares_within_0.3_eV_of_the_conduction_band_bottom_percent": {"O 2p": 4, "F 2p": 2, "S 3p": 1, "the rest": 93}, "shares_of_the_highest_filled_state_percent": {"O 2p": 81, "Zn 3d": 14, "F 2p": 4, "the rest": 1}, "shares_of_the_lowest_empty_state_percent": {"O 2p": 2, "S 3p": 1, "F 2p": 1, "the rest": 95}}, "ground_state": {"method": "r²SCAN", "program": "our DFT code", "energy_above_hull_meV_per_atom": 0, "magnetic_order": "none"}, "notes_on_the_results": {"notes": ["The rest of the states lies in shells that aren't named, such as most elements' outer s, or in no orbital, as between the atoms. At the conduction-band bottom it is so large that the named shells are a poor description. Most metals' empty p shells aren't projected on, so their neighbours' counts and shares take in part of that weight."]}, "run_times": {"this_property": ["Our DFT code, r²SCAN single point with density of states (32 atoms, 4×4×4 k-mesh, 576-point k-mesh for the density of states): 43 s on 16 vCPUs (AMD EPYC)."]}}